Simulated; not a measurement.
{"formula": "Hf2Mn3Si", "space_group": "C2/m", "property": "relaxed structure and formation energy", "method": {"name": "r²SCAN", "program": "dft", "known_error": "On magnetic metals in our tests, it missed measured formation enthalpies by 0.08 eV per atom and volumes by 2% on average. Its competing phases and elements may have used any of our builds. Put on one zero, their energies agreed within 0.13 meV per atom in nine of ten, but about one magnetic run in fifty ended in another state."}, "notes": ["A learned potential took the relaxation's first steps, and DFT finished it. No distortion of lower symmetry was looked for, except any that an order of spins or orbitals brings, so the crystal may be unstable against one.", "The values with spin–orbit coupling rest on a further run, with no atom moved and the spins started along c. All the others leave it out.", "The hull is built from a list of measured and predicted phases of these elements, in the same method. Most of those were relaxed by a learned potential and then loosely by DFT, which in a few left the potential's cell as it was.", "In our tests the cohesive energies of 22 transition metals missed by 0.4 eV per atom on average, and a compound carries its elements' errors in proportion.", "The states at the Fermi level are averaged over about 0.1 eV.", "A label such as Mn1 counts that element's sites, in the structure's order.", "The formation energy is relative to hcp Hf, antiferromagnetic δ-Mn (lower in r²SCAN than its usual form) and diamond Si.", "r²SCAN can give a metal moments that are too large, or that the real one lacks, and can choose the wrong order."], "structure": {"cell": {"a": 8.543, "b": 5.103, "c": 5.025, "beta": 124.39}, "sites": [["Hf", "4i", 0.3774, 0, 0.6285], ["Mn", "2a", 0, 0, 0], ["Mn", "4e", 0.25, 0.25, 0], ["Si", "2c", 0, 0, 0.5]], "relaxed_in": "r²SCAN", "before_relaxation": {"source": "a calculated one from the Alexandria database", "space_group": "C2/m", "cell": {"a": 8.414, "b": 5.022, "c": 4.948, "beta": 124.61}, "sites": [["Hf", "4i", 0.3782, 0, 0.6338], ["Mn", "2a", 0, 0, 0], ["Mn", "4e", 0.25, 0.25, 0], ["Si", "2c", 0, 0, 0.5]]}}, "values": {"formation_energy_eV_per_atom": -0.398, "energy_above_hull_meV_per_atom": 60, "cohesive_energy_eV_per_atom": 4.91, "band_gap_eV": 0.0, "states_at_fermi_level_per_eV_per_atom": 0.67, "unenhanced_sommerfeld_coefficient_mJ_per_K2_per_mol_of_atoms": 1.58, "density_g_per_cm3": 10.1, "volume_Å3_per_atom": 15.06, "magnetic_order": "ferrimagnetic", "kind_of_order_is_decided_in_this_method": true, "net_moment_μB_per_formula_unit": 1.6, "formation_energy_with_spin_orbit_eV_per_atom": -0.402, "band_gap_with_spin_orbit_eV": 0.0, "states_at_fermi_level_with_spin_orbit_per_eV_per_atom": 0.66, "dimensions_of_bonding": 3, "is_polar": false, "nearest_neighbours_Å": {"Mn–Mn": 2.49, "Mn–Si": 2.51, "Hf–Si": 2.91}, "neighbours": {"Hf": "3 Si (1 at 2.91 and 2 at 2.96 Å), 9 Mn (2 at 2.92, 2 at 2.93 and 5 at 2.98 Å) and 4 Hf (1 at 3.02, 1 at 3.08 and 2 at 3.12 Å)", "Mn1": "4 Mn at 2.49 Å, 2 Si at 2.51 Å and 6 Hf at 2.98 Å [icosahedron]", "Mn2": "4 Mn (2 at 2.49 and 2 at 2.55 Å), 2 Si at 2.54 Å and 6 Hf (2 at 2.92, 2 at 2.93 and 2 at 2.98 Å) [icosahedron]", "Si": "6 Mn (2 at 2.51 and 4 at 2.54 Å) and 6 Hf (2 at 2.91 and 4 at 2.96 Å) [icosahedron]"}, "lowest_mixture_of_other_formulas": [{"formula": "HfMn2", "space_group": "P6_3/mmc", "share_of_atoms": 0.5, "formation_energy_eV_per_atom": -0.192, "structure_is_from": "the Materials Project"}, {"formula": "HfMnSi", "space_group": "Pnma", "share_of_atoms": 0.5, "formation_energy_eV_per_atom": -0.723, "structure_is_from": "the Materials Project"}], "energy_above_that_mixture_meV_per_atom": 60}, "notes_on_the_results": {"notes": ["Another structure of this formula, one built by analogy with a form of Hf₂Fe₃Si, in space group P6_3/mmc, lies 10 meV per atom below the crystal. That structure has a formation energy of −0.408 eV per atom and 15.0 Å³ per atom, and is listed with 12 atoms in its primitive cell. On its own mesh of k-points, that structure's gap is zero in r²SCAN."]}, "run_times": {"relaxation_and_ground_state": ["The learned potential PET-OMat, first guess at the structure, which DFT may not use (6 atoms): 10 s on 4 vCPUs (AMD EPYC).", "r²SCAN single point (6 atoms, 5×5×5 k-mesh, spin-polarised): 35 s on 4 vCPUs (AMD EPYC).", "r²SCAN single point (6 atoms, 8×8×8 k-mesh, spin-polarised, light settings): 23 s on 16 vCPUs (AMD EPYC).", "r²SCAN relaxation, with its SCF unconverged (6 atoms, 8×8×8 k-mesh, spin-polarised): 94 s on 16 vCPUs (AMD EPYC).", "r²SCAN relaxation (6 atoms, 8×8×8 k-mesh, spin-polarised, 11 steps): 10 min on 16 vCPUs (AMD EPYC).", "r²SCAN single point, 3 runs (6 atoms, 8×8×8 k-mesh, light settings): from 13 s to 22 s (spin-polarised) on 4 vCPUs (AMD EPYC), summing to 57 s.", "r²SCAN single point, 14 runs (spin-polarised): from 10 s to 27 s (both of those: 12 atoms, 256 k-points, light settings) on 16 vCPUs, summing to 3.6 min.", "r²SCAN relaxation, 4 runs (spin-polarised): from 27 s (6 atoms, 432 k-points, 7 steps) to 42 s (12 atoms, 240 k-points, 8 steps) on 16 vCPUs (AMD EPYC), summing to 2.3 min.", "r²SCAN single point with band energies (6 atoms, 10×10×10 k-mesh, bands at 629 k-points, spin-polarised): 29 s on 16 vCPUs (AMD EPYC).", "r²SCAN single point with density of states (6 atoms, 6×6×6 k-mesh, 12×12×12 k-mesh for the density of states, spin-polarised): 14 s on 16 vCPUs (AMD EPYC).", "r²SCAN+SOC single point with density of states (6 atoms, 6×6×6 k-mesh, 12×12×12 k-mesh for the density of states): 34 s on 16 vCPUs (AMD EPYC).", "Together these used 5.3 vCPU-hours."]}}